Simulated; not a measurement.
{"formula": "Ti4IrAg", "space_group": "P4/mmm", "property": "Mössbauer parameters", "of": {"nucleus": "193Ir"}, "method": {"name": "r²SCAN", "program": "dft", "known_error": "These runs use's own PAW data, which differ from the ground state's."}, "notes": ["Spin–orbit coupling is left out, which can move the gradients at and beside Ir. In our tests it moved some heavy elements' by next to nothing, and Bi's in Bi₂Se₃ by over half."], "structure": {"cell": {"a": 3.016, "c": 10.746}, "sites": [["Ti", "2g", 0, 0, 0.3178], ["Ti", "2h", 0.5, 0.5, 0.1507], ["Ir", "1a", 0, 0, 0], ["Ag", "1d", 0.5, 0.5, 0.5]], "relaxed_in": "r²SCAN", "starting_structure": "a calculated one from the Open Quantum Materials Database"}, "values": {"sites": {"Ir": {"isomer_shift_mm_per_s": 1.47, "quadrupole_splitting_mm_per_s": -1.02, "Vzz_1e21_V_per_m2": -6.62, "asymmetry": 0, "Vzz_axis": "along c"}}}, "ground_state": {"method": "r²SCAN", "program": "dft", "energy_above_hull_meV_per_atom": 30, "magnetic_order": "none"}, "notes_on_the_results": {"notes": ["The parameters are for atoms at rest. Velocities are for the γ ray of 73 keV. The splitting has the sign of eQVzz, for the ground level's tabulated quadrupole moment Q of +751 mb (Stone, IAEA, INDC(NDS)-0833, 2021).", "By Löwdin's projections in the DFT code, Ir's d orbitals hold 8.00 electrons, and dxy + dx²−y² − (dxz + dyz)/2 − dz² is +0.04, with z along the axis of Vzz. These counts move charge from anions to cations, so they compare only between sites with like neighbours, and to about 0.03 electron. A positive imbalance makes Vzz more positive, but uneven p orbitals, which aren't counted, often outweigh it.", "The isomer shift is against Ir metal, from the density at the nucleus by a straight line that is fitted to the measured shifts of 7 sites. So few sites make the known error itself unsure, and five of them are complex ions, which we calculated in salts of our own choice."]}, "run_times": {"this_property": ["r²SCAN single point with electric field gradients (6 atoms, 3,920 k-points): 87 s on 4 vCPUs (Intel Xeon).", "r²SCAN single point with electric field gradients on a coarser k-mesh as a check (6 atoms, 1,800 k-points): 18 s on 4 vCPUs (Intel Xeon).", "r²SCAN single point (6 atoms, 864 k-points): 14 s on 4 vCPUs (AMD EPYC).", "Together these used 7.9 vCPU-minutes."]}}